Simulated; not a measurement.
{"formula": "La3Mg7Pd4", "space_group": "C2/m", "property": "Bader charges", "method": {"name": "r²SCAN, with Bader's analysis of the density", "program": "our DFT code", "known_error": "In our tests on over 100 crystals, our DFT code's and VASP's mean charges of an element differed by 0.01 e in the median, and by about 0.3 e at most, in perchlorates, where our DFT code's match a calculation with all the electrons."}, "notes": ["Sites are numbered by element in the order of the structure's list, and are given only where an element's atoms differ by 0.05 e or more.", "A Bader charge is not an oxidation state: in a salt it's usually smaller, and in an alloy it also counts how the atoms share the space.", "Our own script averages the atoms' charges, and gives any maximum of the density on a bond between two like atoms of a non-metal or metalloid to those atoms.", "Electrons between the atoms, as in an electride, count as an atom's unless the density has a maximum there."], "values": {"mean_charges_e": {"La": 1.3, "Mg": 1.13, "Pd": -2.96}, "charges_of_unlike_sites_e": {"La1": 1.49, "La2": 1.2, "Mg1": 0.75, "Mg2": 1.05, "Mg3": 1.37, "Mg4": 1.17, "Pd1": -3.04, "Pd2": -2.87}, "mean_basin_volumes_Å3": {"La": 25.2, "Mg": 10.7, "Pd": 41.9}}, "structure": {"cell": {"a": 16.479, "b": 4.353, "c": 10.591, "beta": 123.11}, "sites": [["La", "2a", 0, 0, 0], ["La", "4i", 0.3027, 0, 0.287], ["Mg", "2c", 0, 0, 0.5], ["Mg", "4i", 0.1672, 0, 0.4317], ["Mg", "4i", 0.3214, 0, 0.9893], ["Mg", "4i", 0.4866, 0, 0.7023], ["Pd", "4i", 0.11, 0, 0.8227], ["Pd", "4i", 0.3369, 0, 0.737]], "relaxed_in": "r²SCAN", "starting_structure": "a calculated one from the Alexandria database"}, "ground_state": {"method": "r²SCAN", "program": "our DFT code", "energy_above_hull_meV_per_atom": 39, "magnetic_order": "none"}, "run_times": {"this_property": ["Our DFT code, r²SCAN single point with Bader charges (14 atoms, 288 k-points): 22 s on 16 vCPUs (AMD EPYC)."]}}